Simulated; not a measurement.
{"material": "amorphous La₅₈Si₄₂ oxide", "nominal_atomic_percent": {"La": 21.4, "O": 63.1, "Si": 15.5}, "how_its_cells_were_made": "The learned potential PET-MAD-S 1.6 cooled 6 melts of about 102 atoms (starting temperature 3800 to 4100 K) at 84 to 90 K/ps, with its pressure corrected to DFT's, to 45% of their starting temperature, and then to 300 K in a few ps. VASP, in r²SCAN+rVV10 without spin, then relaxed each glass's atoms and volume at 0 K. Springs kept the hot anions from pairing. So fast a quench leaves more disorder than a real glass has, and the composition may really crystallise or unmix.", "cell": "Number 4 of 6. One cell's values scatter about the glass's.", "atoms_in_the_cell": {"La": 22, "O": 65, "Si": 16}, "structure": {"method": "A learned potential's quench, last relaxed in r²SCAN+rVV10 by our DFT code.", "cubic_cell_side_angstrom": 11.538, "positions_angstrom": {"La": [[3.21, 10.86, 10.43], [5.21, 2.92, 7.26], [5.9, 10.7, 5.76], [1.21, 7.48, 11.2], [7.39, 5.29, 9.37], [0.9, 2.94, 5.33], [10.72, 6.49, 7.82], [0.11, 10.06, 8.28], [6.52, 10.0, 0.51], [3.67, 4.82, 3.27], [8.76, 6.7, 2.87], [9.69, 0.84, 10.43], [8.88, 0.84, 6.28], [9.64, 10.66, 2.81], [1.39, 2.23, 1.38], [8.03, 9.21, 8.84], [3.38, 10.45, 2.38], [4.83, 2.42, 11.49], [6.36, 6.73, 6.21], [1.52, 3.2, 9.27], [3.16, 8.81, 6.21], [0.81, 7.96, 3.52]], "O": [[3.7, 11.25, 6.71], [9.29, 4.53, 8.1], [7.36, 0.25, 10.33], [10.82, 0.3, 1.01], [11.46, 5.19, 10.1], [2.72, 5.74, 10.56], [0.22, 4.25, 7.31], [4.54, 4.1, 9.46], [4.74, 0.37, 3.91], [10.16, 8.67, 4.04], [6.64, 4.0, 11.44], [1.19, 0.46, 6.25], [4.68, 11.5, 0.65], [8.38, 7.33, 5.14], [0.31, 9.6, 1.85], [6.31, 4.8, 7.31], [11.1, 4.6, 1.22], [1.4, 7.06, 6.38], [11.38, 2.75, 11.09], [6.91, 11.16, 7.8], [10.41, 7.42, 0.66], [8.26, 10.02, 5.38], [8.1, 4.76, 2.04], [8.08, 7.42, 10.75], [5.47, 8.67, 7.45], [6.47, 1.49, 5.47], [5.1, 1.14, 9.19], [1.89, 0.26, 8.64], [8.81, 1.31, 3.68], [3.16, 8.83, 8.69], [5.5, 9.27, 9.99], [2.33, 4.75, 5.37], [1.54, 6.18, 2.05], [5.25, 8.71, 4.83], [9.18, 9.72, 10.95], [2.76, 5.29, 8.01], [10.14, 8.65, 6.76], [7.41, 2.08, 8.31], [9.68, 11.09, 8.4], [2.74, 9.11, 0.34], [10.77, 11.28, 4.88], [1.06, 3.85, 3.17], [8.34, 2.3, 1.13], [2.64, 2.07, 10.86], [10.08, 2.79, 6.1], [0.03, 8.0, 9.18], [3.94, 6.62, 6.14], [1.66, 10.01, 4.6], [7.59, 11.51, 1.91], [10.7, 2.21, 8.6], [3.53, 3.24, 1.73], [4.84, 6.75, 9.16], [2.73, 2.29, 7.17], [7.99, 7.1, 7.99], [8.35, 8.66, 1.61], [5.54, 6.46, 3.49], [1.31, 1.0, 3.7], [6.36, 2.2, 2.84], [10.95, 5.94, 3.53], [4.58, 3.06, 4.66], [0.45, 10.42, 10.65], [1.87, 0.0, 0.98], [9.13, 4.22, 11.1], [3.23, 7.93, 3.54], [5.28, 8.91, 2.22]], "Si": [[9.24, 8.7, 5.41], [10.34, 3.42, 7.59], [10.77, 4.26, 11.19], [6.67, 0.77, 8.96], [0.83, 11.4, 4.74], [3.75, 5.51, 9.37], [5.47, 1.8, 4.17], [2.54, 5.88, 6.49], [4.72, 8.39, 8.89], [8.0, 3.87, 0.75], [9.12, 8.25, 0.16], [4.87, 7.93, 3.43], [0.47, 10.74, 0.69], [2.52, 0.68, 7.22], [7.79, 1.49, 2.46], [0.36, 5.15, 2.5]]}}, "density": {"method": "The volume that VASP's r²SCAN+rVV10 gave after the learned potential's quench.", "known_error": "It was 4% from the measured density (root mean square) in 45 oxide glasses and dense films.", "g_per_cm3": 4.91}, "thermal_conductivity": {"method": "Calculated by the harmonic theory of Allen and Feldman, in r²SCAN+rVV10 without spin, by our plane-wave PAW DFT code. That relaxed the cell's atoms again at its volume, to 0.003 eV/Å, and found its force constants by perturbation theory, at 500 eV and Γ. They were interpolated to 4×4×4 wavevectors, with the long-ranged forces of the Born charges. A mode's diffusivity sums its couplings to the others by the heat flux, and we gave that sum's delta function a Gaussian's standard deviation of 1 meV, which is four spacings of the lower half of the modes. The modes have Bose–Einstein statistics, and the structure is frozen at every temperature. Anharmonicity, the long free paths of sound waves, any electrons' heat and a film's interfaces are left out.", "known_error": "It usually reads low, and it failed its check on films. For about 55 bulk oxide glasses at room temperature, it gave a median 0.8 of the measured value, and 0.65 to 1.1 for eight in ten. About a quarter of those were measured as diffusivities, which we multiplied by our own heat capacities. For 19 oxide and nitride films the median was 0.8 too, but that range was 0.5 to 1.6, and it predicted the changes between one laboratory's films no better than assuming none. In–Zn and In–Ga–Zn oxides read 0.45 to 0.75, and no oxide of Hf or Zr could be checked. Other temperatures are nearly unchecked, and the cold values can be much lower still, as Si₃N₄'s was at 100 K.", "at_300_k_w_per_m_k": 0.598, "along_x_y_and_z_at_300_k_w_per_m_k": [0.569, 0.608, 0.616], "by_temperature_w_per_m_k": {"100 K": 0.361, "150 K": 0.458, "200 K": 0.522, "250 K": 0.566, "300 K": 0.598, "400 K": 0.64, "500 K": 0.666, "600 K": 0.682}}, "dielectric_response": {"method": "Perturbation theory in r²SCAN+rVV10 by our DFT code, on a shifted 2×2×2 mesh, with the ions' part from the harmonic modes at Γ. One soft mode can dominate that part in a cell.", "known_error": "These weren't themselves checked against measurements. In 356 oxide cells both constants were a median 2% above those of a method in VASP, whose static constant erred by about 25% against measured oxides. That one was 1.6 to 1.8 times too high for five of nine films with much La or Zr, and only 0.4 to 0.6 of the four highest measured constants, those of Nb₂O₅, SrTa₂O₆, LaLuO₃ and a bismuth borate.", "electronic_dielectric_constant": 3.4, "static_dielectric_constant": 17.6, "mean_born_charges_e": {"La": 4.03, "O": -2.14, "Si": 3.15}}, "run_times": ["r²SCAN+rVV10 relaxation, perturbation theory with a field and Allen–Feldman sums in our DFT code (103 atoms): 635 s on 16 vCPUs (AMD EPYC)."]}